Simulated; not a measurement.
{"formula": "Rb3InOS2", "space_group": "C2/m", "property": "electric field gradients and quadrupole couplings", "method": {"name": "r²SCAN+rVV10", "program": "dft", "known_error": "In our tests on 74 crystals, 83 quadrupole couplings of various elements lay typically 10% from the measured ones, and within 25% four times in five, though small ones can be far off."}, "notes": ["The gradients are for atoms at rest. Vzz is the tensor's principal value of largest size. A coupling is the size of eQVzz/h, for the isotope's tabulated quadrupole moment Q (Stone, IAEA, INDC(NDS)-0833, 2021). A site's number counts its element's sites in the structure's order.", "Spin–orbit coupling is left out, which can move the gradients at and beside In. In our tests it moved some heavy elements' by next to nothing, and Bi's in Bi₂Se₃ by over half.", "The remaining notes are on the crystal's structure and ground state.", "The gap of an oxide of Zn, Cd, In or tetravalent Sn in r²SCAN+rVV10 is often half the real one."], "caution": "Some of these results are doubtful; see the notes after them.", "values": {"sites": {"Rb1": {"Vzz_1e21_V_per_m2": -4.82, "asymmetry": 0.76, "isotope": "87Rb", "quadrupole_coupling_size_MHz": 15.6, "highest_NQR_line_MHz": 8.5}, "Rb2": {"Vzz_1e21_V_per_m2": -5.33, "asymmetry": 0.14, "isotope": "87Rb", "quadrupole_coupling_size_MHz": 17.2, "highest_NQR_line_MHz": 8.64}, "Rb3": {"Vzz_1e21_V_per_m2": -4.62, "asymmetry": 0.21, "isotope": "87Rb", "quadrupole_coupling_size_MHz": 14.9, "highest_NQR_line_MHz": 7.52}, "In": {"Vzz_1e21_V_per_m2": 10.0, "asymmetry": 0.56, "Vzz_axis": "at 53° to its shortest bond (to O)", "isotope": "115In", "quadrupole_coupling_size_MHz": 187, "highest_NQR_line_MHz": 30.4}, "O": {"Vzz_1e21_V_per_m2": -5.3, "asymmetry": 1.0, "isotope": "17O", "quadrupole_coupling_size_MHz": 3.28, "highest_NQR_line_MHz": 0.868}, "S": {"Vzz_1e21_V_per_m2": 10.5, "asymmetry": 0.23, "isotope": "33S", "quadrupole_coupling_size_MHz": 17.7, "highest_NQR_line_MHz": 8.9}}}, "structure": {"cell": {"a": 8.636, "b": 13.712, "c": 7.038, "beta": 99.54}, "sites": [["Rb", "4g", 0, 0.1642, 0], ["Rb", "4h", 0, 0.2402, 0.5], ["Rb", "4i", 0.368, 0, 0.1802], ["In", "4i", 0.1621, 0, 0.6292], ["O", "4i", 0.0763, 0, 0.3293], ["S", "8j", 0.1958, 0.3574, 0.2282]], "relaxed_in": "r²SCAN+rVV10", "starting_structure": "a calculated one, made by putting other elements into a structure from the Materials Project or the Crystallography Open Database and relaxing it with the learned potential PET-OMat"}, "ground_state": {"method": "r²SCAN+rVV10", "program": "dft", "energy_above_hull_meV_per_atom": 28, "magnetic_order": "none"}, "notes_on_the_results": {"notes": ["By Löwdin's projections, In's p orbital along the axis of Vzz holds 0.46 electrons, and the two across it 0.54 each on average. These counts move charge from anions to cations, so they compare only between sites with like neighbours, and to about 0.03 electron. In our tests an imbalance of under 0.2 electron followed the gradient poorly.", "Where the asymmetry is near 1, Vzz's sign and axis say little."]}, "run_times": {"this_property": ["r²SCAN+rVV10 single point with electric field gradients (14 atoms, 120 k-points): 17 s on 16 vCPUs (Intel Xeon).", "r²SCAN+rVV10 single point (14 atoms, 120 k-points): 16 s on 16 vCPUs (Intel Xeon).", "Together these used 8.8 vCPU-minutes."]}}